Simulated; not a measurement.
{"formula": "TiO2", "space_group": "P4_2/mnm", "property": "relaxed structure and ground state", "method": {"name": "r²SCANh", "program": "dft", "in_general": "The crystal is relaxed with density functional theory in a plane-wave PAW code, using r²SCANh, a hybrid of r²SCAN with a tenth of exact exchange, with spin. DFT starts from a learned potential's guess (PET-MAD or PET-OMat) where that lies near the starting structure, and from the starting structure too where the guess goes far. A few collinear magnetic orders are tried wherever a moment survives, and the relaxation keeps the starting symmetry unless such an order lowers it. All this is at 0 K, for perfectly ordered crystals, without zero-point energy, spin–orbit coupling, a Hubbard U or long-range dispersion forces. Here r²SCAN relaxes each crystal first and searches its magnetic orders. r²SCANh then relaxes it again on a coarser k-mesh, and its energy is corrected to the usual mesh by the change that r²SCAN shows between the two. That leaves an error of about 2 meV per atom in an insulator, and up to 20 in a metal. Where both functionals give a crystal no moments and a gap of over 0.15 eV, and r²SCAN shows that the coarser mesh displaces its structure, that is corrected in the same way."}, "values": {"volume_Å3_per_atom": 10.31, "density_g_per_cm3": 4.29, "band_gap_eV": 3.1, "least_direct_gap_eV": 3.1, "magnetic_order": "none"}, "structure": {"cell": {"a": 4.58, "c": 2.948}, "sites": [["Ti", "2a", 0, 0, 0], ["O", "4f", 0.3048, 0.3048, 0]], "relaxed_in": "r²SCANh", "starting_structure": "a measured one from the Crystallography Open Database", "before_relaxation": {"space_group": "P4_2/mnm", "cell": {"a": 4.592, "c": 2.957}, "sites": [["Ti", "2a", 0, 0, 0], ["O", "4f", 0.305, 0.305, 0]]}}, "measured": ["Measured at 300 K: a = 4.592 Å and c = 2.957 Å (Swope et al., American Mineralogist 80, 448, 1995; COD 9001681). The relaxed volume is 0.8% smaller. In the measured cell, the relaxed fractional coordinates put every atom within 0.01 Å of its measured place."], "notes_on_the_results": {"notes": ["Relaxed TiO₂: space group P4_2/mnm, 6 atoms in the primitive cell, 10.31 Å³ per atom, 4.29 g/cm³", "Neighbours: Ti has 6 O (4 at 1.94 and 2 at 1.97 Å) [TiO₆ octahedron, angles 81 to 99°]. O has 3 Ti (2 at 1.94 and 1 at 1.97 Å). The shortest Ti–Ti distance is 2.95 Å.", "Formation energy: −3.354 eV per atom, from hcp Ti (space group P6_3/mmc) and O₂ molecules.", "Magnetism: no moments.", "r²SCAN had relaxed the crystal to 10.40 Å³ per atom.", "Band gap (r²SCANh): 3.10 eV, direct, at Γ. On this structure r²SCAN's gap is 2.25 eV, and direct."]}, "run_times": {"this_calculation": ["r²SCAN single point, 4 runs (6 atoms): from 2 s (108 k-points) to 5 s (144 k-points, spin-polarised) on 4 vCPUs, summing to 15 s.", "r²SCAN relaxation (6 atoms, 144 k-points, 4 steps): 5 s on 4 vCPUs (Intel Xeon).", "r²SCANh relaxation (6 atoms, 108 k-points, 5 steps): 70 s on 16 vCPUs (Intel Xeon).", "r²SCAN single point with band energies, 2 runs (6 atoms, 144 k-points): 2 s (bands at 13 k-points) and 4 s (bands at 106 k-points) on 4 vCPUs (Intel Xeon).", "r²SCANh single point with band energies (6 atoms, 200 k-points, bands at 3 k-points): 40 s on 16 vCPUs (Intel Xeon).", "Together these used 31 vCPU-minutes."]}}